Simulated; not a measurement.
{"formula": "CaEuAl3O7", "space_group": "P2_1", "property": "Bader charges", "method": {"name": "r²SCAN, with Bader's analysis of the density", "program": "our DFT code", "known_error": "In our tests on over 100 crystals, our DFT code's and VASP's mean charges of an element differed by 0.01 e in the median, and by about 0.3 e at most, in perchlorates, where our DFT code's match a calculation with all the electrons."}, "notes": ["Sites are numbered by element in the order of the structure's list, and are given only where an element's atoms differ by 0.05 e or more.", "A Bader charge is not an oxidation state: in a salt it's usually smaller, and in an alloy it also counts how the atoms share the space.", "Our own script averages the atoms' charges, and gives any maximum of the density on a bond between two like atoms of a non-metal or metalloid to those atoms.", "The remaining notes are on the crystal's structure and ground state.", "r²SCAN puts Eu's filled 4f levels too high, which narrows the gap of a compound of divalent Eu or closes it, and its volume can be 5% too small. It also binds trivalent Eu too weakly, by about 0.6 eV for each Eu atom beyond its usual error, in our test against measurement.", "Beside the open 4f shell of trivalent Ce, Eu or Yb, the gap in r²SCAN usually opens at the 4f levels, and was 4 to 8 times too narrow in our tests on five oxides.", "r²SCAN can choose the wrong magnetic order, or give one to a crystal that really has none."], "caution": "The crystal's structure or ground state is in some doubt; see the notes after the results.", "values": {"mean_charges_e": {"Ca": 1.65, "Eu": 2.16, "Al": 2.55, "O": -1.64}, "charges_of_unlike_sites_e": {"O1": -1.58, "O2": -1.54, "O3": -1.65, "O4": -1.65, "O5": -1.68, "O6": -1.67, "O7": -1.69}, "mean_basin_volumes_Å3": {"Ca": 12.7, "Eu": 15.4, "Al": 3.4, "O": 16.2}}, "structure": {"cell": {"a": 5.092, "b": 7.72, "c": 7.729, "beta": 89.69}, "sites": [["Ca", "2a", 0.023, 0, 0.4203], ["Eu", "2a", 0.0051, 0.6801, 0.0939], ["Al", "2a", 0.4549, 0.4859, 0.8923], ["Al", "2a", 0.463, 0.1982, 0.6054], ["Al", "2a", 0.5013, 0.8413, 0.7584], ["O", "2a", 0.1974, 0.6983, 0.3786], ["O", "2a", 0.2047, 0.9816, 0.099], ["O", "2a", 0.2843, 0.4212, 0.0826], ["O", "2a", 0.3044, 0.6878, 0.8636], ["O", "2a", 0.3037, 0.008, 0.6773], ["O", "2a", 0.3124, 0.3535, 0.7375], ["O", "2a", 0.3228, 0.2349, 0.4033]], "relaxed_in": "r²SCAN", "starting_structure": "a guess, made by putting other elements into another crystal's structure, and relaxing or resizing it with learned potentials"}, "ground_state": {"method": "r²SCAN", "program": "our DFT code", "energy_above_hull_meV_per_atom": 24, "magnetic_order": "ferromagnetic", "kind_of_order_is_decided_in_this_method": false}, "notes_on_the_results": {"notes": ["The remaining notes are on the crystal's structure and ground state.", "Its Eu has a moment of about 6 μB, which marks it as trivalent, or nearly so. The real trivalent ion has no moment in its ground state, since its orbital moment, which is left out here, cancels its spin. r²SCAN also puts its one empty majority-spin 4f level at or just above the Fermi level, which closes any real gap or makes it far too narrow.", "The magnetic order is undecided, since the lowest states are too close to rank with confidence."]}, "run_times": {"this_property": ["Our DFT code, r²SCAN single point with Bader charges (24 atoms, 128 k-points, spin-polarised): 3.2 min on 16 vCPUs (Intel Xeon)."]}}